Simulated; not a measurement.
{"formula": "NbMn2", "space_group": "P6_3/mmc", "property": "dilute substitutional solute", "of": {"solute": "Sn"}, "method": {"name": "r²SCAN supercell, relaxed in a fixed cell and corrected for its strain", "program": "dft", "known_error": "In pure non-magnetic metals, plain r²SCAN missed 22 measured heats of solution by 0.13 eV on average and up to 0.5, 32 changes of volume by 0.6 Å³ and up to 3.8, with transition metals' the worst, and 18 bindings with a vacancy by 0.07 eV and up to 0.2, and all three heats at saturation were 0.3 to 0.7 eV too high; no compound was checked; no magnet was checked in this functional."}, "notes": ["One atom of Sn took the place of one of Nb or Mn in an antiferromagnetic supercell of 48 atoms that repeats every 9.5 Å, and the atoms were relaxed in the fixed cell. Each of four unlike sites was calculated.", "An element's sites are numbered in the order in which the structure lists them.", "The remaining notes are on the crystal's structure and ground state.", "A non-collinear magnetic order, of which none was calculated, may be lower.", "r²SCAN can give a metal moments that are too large, or that the real one lacks, and can choose the wrong order."], "caution": "The crystal's structure or ground state is in some doubt; see the notes after the results.", "values": {"replaces": "Nb", "heat_of_solution_from_its_element_eV": -0.15, "chemical_potential_of_the_replaced_atom_for_that_heat_from_its_element_eV": -0.17, "heat_of_solution_at_saturation_eV": 0.25, "change_of_volume_Å3_per_solute_atom": 2.9}, "structure": {"cell": {"a": 5.028, "c": 8.046}, "sites": [["Nb", "4f", "1/3", "2/3", 0.069], ["Mn", "2a", 0, 0, 0], ["Mn", "6h", 0.8282, 0.6564, 0.25]], "relaxed_in": "r²SCAN", "starting_structure": "a calculated one from the Materials Project"}, "ground_state": {"method": "r²SCAN", "program": "dft", "energy_above_hull_meV_per_atom": 0, "magnetic_order": "antiferromagnetic"}, "notes_on_the_results": {"notes": ["Its heat of solution on Nb is −0.15 eV, counted from grey Sn (space group Fd-3m), so dissolving it gives off heat. That is for the growth of the host that favours the solute most, with a chemical potential, counted from the element at 0 K, of −0.17 eV for Nb, in equilibrium with elemental Mn. The heat would be −0.08 eV on Mn2, 0.03 eV on Mn2 and 0.17 eV on Mn1, in the growth that favours each. So those differences needn't be site preferences. The Sn prefers the site of Nb to that of Mn2 by 0.15 eV where the host is grown poorest in Nb, and the site of Mn2 to that of Nb by 0.10 eV where it is poorest in Mn. At saturation the heat on Nb is 0.25 eV, with chemical potentials, counted from the elements at 0 K, of −0.41 eV for Sn and −0.17 eV for Nb, in equilibrium with elemental Mn and solid Nb₃Sn from the Materials Project. The higher the heat at saturation, the less dissolves. r²SCAN puts grey tin about 0.1 eV too low beside the metal, which raises a heat that is counted from it.", "With the Sn on Nb, relaxing moves the nearest atoms: 12 Mn by 0.03 Å outwards on average; 4 Nb by 0.02 Å outwards. The Sn ends 0.07 Å off the site, and as nearest neighbours has 12 Mn at 2.92 to 3.01 Å and 4 Nb at 2.96 to 3.18 Å. By the cell's stress and the host's bulk modulus, each atom of Sn would swell the crystal by 2.9 Å³, or 20% of a mean atom's volume. The Sn itself has next to no moment. The cell has a net moment of 0.99 μB.", "On Mn2 the Sn would change the volume by +11.0 Å³, and has 6 Mn at 2.54 to 2.64 Å and 6 Nb at 2.91 to 2.96 Å. On Mn2 it would change the volume by +10.6 Å³, and has 6 Mn at 2.54 to 2.65 Å and 6 Nb at 2.96 Å. On Mn1 it would change the volume by +8.8 Å³, and has 6 Mn at 2.62 Å and 6 Nb at 2.97 to 3.01 Å.", "No site between the atoms was calculated. Each cell was relaxed again after the Sn had been pushed 0.3 Å off its place, so that no symmetry could hold it. That gained no more than 0.02 eV. A lower form may still have been missed. Zero-point motion and the entropy of vibrations are left out.", "The remaining notes are on the crystal's structure and ground state.", "In its magnetic order, a distortion strains the crystal by up to 1.3% and shifts atoms by up to 0.08 Å, which is averaged out in the structure that is given."]}, "run_times": {"this_property": ["Choice of a supercell: 2 s on 16 vCPUs (AMD EPYC).", "r²SCAN single point, 7 runs (spin-polarised): from 49 s (24 atoms, 432 k-points) to 5.3 min (48 atoms, 6×6×6 k-mesh) on 16 vCPUs (AMD EPYC), summing to 20 min.", "r²SCAN relaxation in a fixed cell, 12 runs (48 atoms, 3×3×3 k-mesh, spin-polarised): from 44 s (5 steps) to 2.5 min (6 steps) on 16 vCPUs (AMD EPYC), summing to 21 min.", "Together these used 11 vCPU-hours.", "Its runs, timed or not, include those on the perfect crystal, but not any shared ones behind its elements' energies and its competing phases."]}}